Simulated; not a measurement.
{"film": "amorphous In–Ga oxide (In:Ga = 2:1)", "defect": "an oxygen vacancy", "method": "Plane-wave PAW DFT in VASP 6.6.1, with the potentials In_d, Ga_d_GW, Zn, O and H, at 450 eV, in a periodic amorphous cell of about 72 metal atoms, made self-consistent at the one k-point (¼, ¼, ¼). Each run begins with a rough one in PBEsol, which in a charged cell gives a BRMIX warning, as it starts from neutral atoms. Every run is a single point at a structure that r²SCAN relaxed in our DFT code, in a cell that a learned potential had quenched. A defect's structure is a minimum from a search about one site. It needn't be the lowest there, nor its charge the stable one. The cell has one defect for about 100 O, and a uniform background cancels any charge. Its O are matched to the perfect film's by the least movement, which also names any vacant site, and a distance from the defect is from the nearest of that site and its H. r²SCAN and LAK are meta-GGAs, and HSE06 is a screened hybrid. A quadrupole coupling, as NMR sees it, is C_Q = eQV_zz/h, where V_zz is the largest principal value in size of the electric field gradient at the nucleus, with the atoms at rest and no spin. η is that tensor's asymmetry, from 0 to 1, and near 1 the sign of C_Q means little. Q is 2.85783 for ²H, −25.58 for ¹⁷O, 772 for ¹¹⁵In, 107 for ⁷¹Ga and 122 for ⁶⁷Zn, in mb (Pyykkö, Mol. Phys. 116, 1328, 2018), the last good to 8%. The cores are frozen, so their polarisation is left out. The atoms described are any H, any hydroxyl's O, the nearest metal to any H on metal and, where electrons are trapped, the nearby metal or pair of metals whose spheres gain most s electrons in r²SCAN. Beside an H, those must also match the metals that hold the electrons in our DFT code. If that leaves no O or no metal, the most changed one is added, which is that within 4 Å whose 1s level the defect moves most, up or down. In, Ga and Zn count as bonded to O within 2.65, 2.35 and 2.5 Å, and to H within 2.45, 2.2 and 2.25, and H to O within 1.3.", "film's_making": "The film is modelled by 8 cubic, periodic and stoichiometric cells of 180 atoms, with no surface and no hydrogen of their own. A learned potential cooled each from a melt, at 10 K/ps from 1,900 to 700 K, at no pressure. r²SCAN relaxed the cells to zero pressure, though a cube keeps a shear stress of about 1 GPa, and aged them: it put a vacancy (neutral, and +2) or a proton at each O, or a hydride beside each metal atom, relaxed, undid that and relaxed again, and kept any form that was over 0.04 eV lower with no O–O or metal–metal bond. A wider search can still find lower ones. A sputtered or ALD film isn't made so, and its structure may differ.", "known_errors": "Against PySCF's r²SCAN with all electrons in 11 small molecules, the gradients at In, Ga and Zn were on average 10 to 12% too small with the usual potentials, and 2 to 4% with semicore ones, which free the next s and p shells. With either they were about 4% too small at O, and 3% too large at H. In four cells of amorphous InGaZnO₄, semicore potentials raised In's by 10%, Ga's by 9% and Zn's by 4%. No value here is corrected for that. In five defects' cells with the usual potentials, a cutoff of 600 eV or four k-points moved an element's in r²SCAN by under 1% on average. No larger cell was tried, and no second code has repeated a film.", "lab_check": "Against seven measured couplings of Zn, Ga and O in crystalline oxides and hydroxides, r²SCAN's median miss was 20%, which misses our bar of 15%, LAK's 20% and HSE06's 18%. r²SCAN's were 20 to 26% too small at three Ga, 43% at the one Zn, and up to 17% too large at three O. With semicore potentials, which we tried afterwards, its median miss was 18%. We found none at In or H, or in a film.", "series": "Quadrupole couplings: oxygen vacancies in amorphous In–Ga oxide (In:Ga = 2:1)", "cell": {"name": "cell 5, site 131", "atoms_with_no_defect": "In48 Ga24 O108", "side_Å": 13.2, "film's_density_g/cm³": 6.44}, "charge": "+2", "metals_about_the_vacant_site_in_the_perfect_film": "In2Ga2", "atoms_within_4_Å_of_the_defect_or_described_below,_by_their_numbers_in_this_cell,_xyz_in_Å": "the vacant site: 0.00 0.00 0.00; O 84: -0.17 1.97 0.43; O 129: 0.01 -2.14 -0.10; Ga 59: -0.95 -1.53 1.40; Ga 68: 0.29 -1.43 -1.82; In 6: -2.01 1.17 -0.44; In 28: 1.33 0.92 1.74; O 95: -0.95 -0.10 -2.22; O 104: -2.44 -0.70 0.72; O 125: 0.08 -0.57 2.62; O 137: 2.60 -0.51 0.68; O 169: 1.76 -0.85 -2.80; O 141: 2.71 2.18 0.69; In 27: 1.25 3.35 -0.53; O 77: -1.64 2.60 -1.92; In 21: -0.32 1.76 -3.24; O 81: 1.45 2.49 -2.36; O 175: 0.25 2.23 3.07; O 88: -0.73 -3.11 2.39", "about_this_form": ["A wider search in r²SCAN has since found a lower form at this site and charge."], "nuclei": [{"nucleus": "¹⁷O of atom 84", "is": "the most changed O within 4 Å", "neighbours_(and_how_many_O_each_metal_has)": "In at 2.19 Å (6 O), In at 2.20 Å (5 O), In at 2.25 Å (6 O), In at 2.30 Å (6 O)", "from_the_defect_Å": 2.02, "in_the_perfect_film": "In at 2.07 Å (5 O), In at 2.11 Å (7 O), In at 2.27 Å (7 O), In at 2.42 Å (6 O)", "moved_from_there_Å": 1.03, "in_the_perfect_film_in_r²SCAN": {"C_Q_MHz": -3.46, "η": 0.62}, "C_Q_MHz": {"r²SCAN": 3.28, "LAK": 3.21, "HSE06": 3.34}, "η": {"r²SCAN": 0.87, "LAK": 0.83, "HSE06": 0.88}}, {"nucleus": "⁷¹Ga of atom 59", "is": "the most changed metal within 4 Å", "neighbours": "O at 1.83, 1.87, 1.88 and 1.88 Å; nearest metal In at 3.07 Å", "from_the_defect_Å": 2.28, "in_the_perfect_film": "O at 1.85, 1.88, 1.91, 1.98 and 2.18 Å; nearest metal In at 3.08 Å", "moved_from_there_Å": 0.14, "in_the_perfect_film_in_r²SCAN": {"C_Q_MHz": 19.6, "η": 0.13}, "C_Q_MHz": {"r²SCAN": 18.7, "LAK": 18.6, "HSE06": 19.4}, "η": {"r²SCAN": 0.93, "LAK": 0.93, "HSE06": 0.93}}], "other_atoms_within_4_Å": {"columns": "the atom (and its neighbours), its distance from the defect in Å, C_Q in MHz in the perfect film in r²SCAN, the same here in r²SCAN, LAK and HSE06, and η here in r²SCAN", "rows": ["O 129 (InGa2, was In2Ga2) 2.14 1.57 4.19 3.94 4.37 0.97", "Ga 68 (4 O, was 5 O) 2.33 -16.4 19.5 19.5 20.2 0.29", "In 6 (6 O, was 7 O) 2.37 206 207 206 218 0.64", "In 28 (6 O) 2.38 240 187 186 197 0.67", "O 95 (In3Ga) 2.42 4.54 -2.91 -2.76 -3.01 0.46", "O 104 (In2Ga) 2.64 4.92 5.96 5.62 6.18 0.27", "O 125 (In3Ga) 2.69 -1.72 2.63 2.47 2.74 0.69", "O 137 (InGa2) 2.73 4.21 4.46 4.11 4.67 0.80", "O 169 (InGa2) 3.42 6.20 6.03 5.68 6.23 0.27", "O 141 (In3Ga) 3.54 2.72 2.41 2.20 2.58 0.60", "In 27 (5 O) 3.62 52 134 131 140 0.27", "O 77 (In3, was In4) 3.63 -2.32 3.96 3.67 4.22 0.10", "In 21 (5 O) 3.70 -149 -270 -268 -285 0.92", "O 81 (In3) 3.72 5.62 4.87 4.38 5.17 0.31", "O 175 (In4) 3.80 2.33 1.89 1.81 1.95 0.95", "O 88 (In3Ga) 3.99 -2.15 -2.65 -2.58 -2.68 0.19"]}, "run_times": ["r²SCAN ground state, with core levels and field gradients, in VASP, 2 runs (179 to 180 atoms): 663 to 672 s each on 16 vCPUs (AMD EPYC).", "LAK ground state, with core levels and field gradients, in VASP (179 atoms): 871 s on 16 vCPUs (AMD EPYC).", "HSE06 ground state, with core levels and field gradients, in VASP (179 atoms): 3,354 s on 16 vCPUs (AMD EPYC)."]}